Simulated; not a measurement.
{"formula": "Nb3ZnC2", "space_group": "P6_3/mmc", "property": "optical response and colour of a metal", "method": {"name": "r²SCAN", "program": "dft", "known_error": "In our tests on 21 metals, its reflectance near 633 nm missed the measured one by 4 percentage points in the median, but by 19 to 28 in copper, TiN and AuAl₂, and in an earlier test by 38 in VN."}, "notes": ["The spectrum is that of independent particles, without local fields or spin–orbit coupling. The free electrons' damping isn't calculated, but taken as 0.1 eV. The transitions between bands are smeared by 0.1 eV, and their lifetimes, which would smooth peaks and dips, are left out.", "A reflectance is a flat surface's at normal incidence, and the colour is that of its mirror reflection in daylight. They and ε are means over polarisations. The film is free-standing and has that mean ε, and the sunlight is AM1.5G. The sphere is far smaller than the wavelength, and a value for a range is a mean over photon energy.", "The lowest plasmon is taken as the first energy at which ε₁ rises through zero with an ε₂ under 2, or under 5 if that zero is sharp. The strongest peak of energy loss can lie far higher. Over 8 eV ε₁ often grazes zero, so the plasmon can be many eV wide, and another zero could have counted. Its energy hasn't been tested against measurement."], "structure": {"cell": {"a": 3.171, "c": 18.566}, "sites": [["Nb", "2a", 0, 0, 0], ["Nb", "4f", "1/3", "2/3", 0.1326], ["Zn", "2b", 0, 0, 0.25], ["C", "4f", "1/3", "2/3", 0.5722]], "relaxed_in": "r²SCAN", "starting_structure": "a calculated one from the Open Quantum Materials Database"}, "values": {"unscreened_plasma_energy_of_free_electrons_eV": 3.18, "least_unscreened_plasma_energy_over_polarisations_eV": 2.57, "polarisation_of_plasmon_and_onset": "across c", "lowest_plasmon_eV": 18.05, "interband_onset_eV": null, "reflectance_percent": {"450 nm": 52, "550 nm": 56, "633 nm": 58, "650 nm": 58}, "permittivity_at_633_nm": {"ε1": 1.2, "ε2": 29}, "interband_ε2": {"0.5 eV": 29, "0.75 eV": 39, "1 eV": 38, "1.25 eV": 36, "1.5 eV": 38, "2 eV": 28, "3 eV": 17, "5 eV": 9.1}, "colour_CIELAB": {"L*": 80, "a*": 1, "b*": 4, "C*": 4}, "sunlight_absorbed_by_an_opaque_piece_percent": 42, "daylight_through_a_10_nm_film_percent": 19, "width_of_hyperbolic_range_eV": 0.0, "absorption_of_a_small_sphere_in_water_um2_per_um3": {"400 to 700 nm": 12, "700 to 1350 nm": 3.4}, "mean_interband_ε2_from_800_to_2500_nm": 37}, "ground_state": {"method": "r²SCAN", "program": "dft", "energy_above_hull_meV_per_atom": 74, "magnetic_order": "none"}, "notes_on_the_results": {"notes": ["The free electrons' plasma energy is 3.18 eV (3.4 across c and 2.6 along c). The plasmon is given for light polarised across c, where the crystal conducts best. That polarisation's ε₁ first rises through zero at 0.43 eV, but with an ε₂ of 40 that is too damped to count as a plasmon. The lowest zero that is sharp, or has little loss, is the plasmon at 18.05 eV.", "Up to 8 eV, the mean ε₂ of the transitions between bands has local peaks of 38 at 0.9 eV, 12 at 5.5 eV and 11 at 7.0 eV. For light polarised across c, the ε₂ of the transitions between bands is already over 1 at 0.3 eV, the lowest energy that is looked at, so no onset is given. A clear window, in which it stays under 1 just above the plasmon, is looked for only where the plasmon lies under 5 eV.", "At 633 nm, by axis, ε is 2.6 + 25i across c and −1.7 + 37i along c. Depending on the polarisation, it reflects 56% across c and 64% along c, a contrast of 8 points.", "Between 0.5 and 5 eV, a small sphere of it in water absorbs with its most prominent peak at 4.51 eV, where its cross-section for each volume is 54 μm² per μm³ and ε is −1.3 + 7.7i for the polarisation that absorbs most. The sphere's plasmon needs ε₁ near −3.5 and a small ε₂.", "From 2.66 eV to 3.13 eV, ε₁ is negative for one polarisation and positive for another, and that is the widest of several such stretches. But to count as hyperbolic it has to be larger in size than ε₂ in both, and no such range is 0.05 eV wide. Within that stretch it comes nearest at 3.03 eV, where ε is −1.3 + 16i across c and 1.4 + 18i along c."]}, "run_times": {"this_property": ["r²SCAN single point with independent-particle optics (12 atoms, 588 k-points, 141 bands, k·p interpolation between the k-points): 74 s on 4 vCPUs (AMD EPYC)."]}}